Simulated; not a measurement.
{"material": "amorphous In₆₇Ga₃₃ oxide", "family": "amorphous oxide semiconductors", "design": {"base": "In", "second": "Ga", "second_percent": 33, "third": null, "third_percent": 0, "fourth": null, "fourth_percent": 0}, "nominal_atomic_percent": {"Ga": 13.2, "In": 26.8, "O": 60.0}, "method": "One cell of this glass, which learned potentials quenched from the melt and DFT then relaxed. One cell's values scatter about the glass's. Springs kept the hot anions from pairing. So fast a quench leaves more disorder than a real glass has, and the composition may really crystallise or unmix. VASP then calculated the cells in r²SCAN+rVV10 at one k-point, without spin. A cell counts as relaxed if no force is over 0.15 eV/Å. A learned potential proposes how the ions follow a strain or a field, and directions in which it slides are pinned. That can leave one cell's modulus a fifth too high. The moduli are Voigt's averages, an upper bound. Neighbours are counted within 1.32 times the cation's usual distance to its three nearest anions, and their means are over the cations. The mean bond length averages each kind of bond's median. The formation energy is from the elements' crystals and molecules, whose runs had their own cutoff and k-meshes, with no correction. The electrons' responses are plain r²SCAN's. ε∞ is from our DFT code, by perturbation theory on a 3×3×3 mesh, with the cells as VASP had relaxed them. The ions' part of κ is VASP's, with Born charges from a finite field at one k-point. The spectrum is VASP's, of independent electrons on a 3×3×3 mesh, with the empty bands raised by HSE06's shift. Tauc's line is fitted where α is 30,000 to 200,000 per cm, and no gap is given where it ends well below the cells' lowest transitions. The index is at 633 nm, from our DFT code's ε∞, with that spectrum's dispersion.", "check_against_measurements": {"summary": "Against measurements on dense films and bulk glasses of oxides and oxynitrides, this method's mean error, and its root-mean-square error in a change, were: density 1% low and 5% (45 cases); Young's modulus 18% low and 21% (29 cases); index 1% high and 3% (34 cases); dielectric constant κ 3% low and 37% (76 cases); Tauc gap 13% low and 23% (31 cases, and 1 with no value). Over amorphous materials of all sorts, they were 1% high and 2% for 50 bond lengths, and 1% high and 13% for 53 coordination numbers. No formation energy or thermal conductivity was compared. Those cases had ε∞ from VASP's finite field at one k-point, so the index and κ with our DFT code's ε∞ haven't been compared with measurements.", "properties": {"density": {"bar": "met", "least_change_taken_as_resolved": "12%"}, "Young's modulus": {"bar": "missed, with an error in a change of 21% (23% among films), against a bar of 11% and 64% for predicting no change", "least_change_taken_as_resolved": "26%"}, "refractive index": {"bar": "missed, with an error in a change of 4.1% among films, against a bar of 3.5% and 19% for predicting no change", "least_change_taken_as_resolved": "7%"}, "dielectric constant κ": {"bar": "missed, with an error in a change of 37% (45% among films), against a bar of 15% and 90% for predicting no change", "least_change_taken_as_resolved": "57%"}, "mean bond length": {"bar": "missed, with an error in a change of 2.7% among films, against a bar of 2% and 22% for predicting no change", "least_change_taken_as_resolved": "4%"}, "mean coordination number": {"bar": "missed, with an error in a change of 13% (15% among films), against a bar of 10% and 69% for predicting no change", "least_change_taken_as_resolved": "17%"}}}, "atoms_in_the_cell": {"Ga": 13, "In": 27, "O": 60}, "density_g_per_cm3": 6.358, "youngs_modulus_gpa": 98.744, "mean_coordination": 5.125, "mean_bond_length_angstrom": 2.082, "formation_energy_ev_per_atom": -1.837, "static_dielectric_constant": 16.307, "refractive_index": 2.127, "bulk_modulus_gpa": 107.644, "shear_modulus_gpa": 36.65, "electronic_dielectric_constant": 4.257, "hse06_gap_between_levels_at_gamma_ev": 2.248, "failures": [], "structure_from_the_learned_potential": {"cubic_cell_side_angstrom": 10.928, "positions_angstrom": {"Ga": [[6.167, 7.561, 8.562], [9.173, 7.38, 10.448], [9.244, 10.409, 0.466], [6.916, 6.359, 1.821], [5.612, 2.365, 8.565], [10.77, 4.481, 10.417], [2.507, 4.032, 9.043], [8.529, 5.774, 4.713], [0.725, 5.301, 4.714], [5.952, 8.731, 3.545], [4.556, 7.134, 5.93], [4.226, 4.162, 6.57], [8.352, 5.351, 8.318]], "In": [[3.753, 5.886, 3.266], [2.475, 1.443, 7.492], [2.987, 6.859, 10.44], [10.093, 0.415, 6.119], [7.709, 0.659, 3.359], [1.613, 1.195, 0.156], [3.105, 8.855, 2.555], [2.746, 3.781, 1.206], [9.331, 8.179, 6.933], [6.418, 9.323, 0.185], [10.504, 3.281, 2.657], [3.747, 9.79, 9.119], [1.63, 6.748, 7.678], [7.954, 10.876, 8.411], [0.431, 9.754, 9.01], [0.583, 10.628, 2.703], [2.471, 2.157, 4.238], [10.568, 3.725, 6.966], [9.016, 8.759, 3.452], [4.455, 0.532, 1.638], [7.415, 3.252, 5.949], [0.484, 6.649, 2.074], [6.112, 3.381, 3.01], [2.122, 9.549, 5.911], [5.757, 4.808, 10.627], [5.174, 0.58, 5.597], [7.975, 2.441, 0.559]], "O": [[3.899, 0.586, 3.825], [1.366, 5.646, 9.499], [1.165, 1.785, 2.636], [3.469, 1.998, 0.646], [8.034, 9.965, 1.84], [7.057, 4.526, 1.363], [3.304, 5.219, 7.761], [10.096, 0.329, 8.291], [3.96, 3.759, 2.99], [5.097, 6.244, 1.654], [10.597, 8.555, 2.187], [4.422, 7.902, 4.15], [2.505, 7.18, 1.478], [6.469, 1.971, 4.637], [6.293, 1.598, 1.862], [6.554, 10.163, 4.463], [0.309, 5.709, 6.46], [7.29, 7.443, 3.275], [0.805, 3.464, 4.783], [3.713, 4.856, 10.546], [9.655, 4.208, 8.884], [3.709, 2.468, 5.928], [1.384, 3.264, 10.47], [5.905, 3.75, 7.275], [8.565, 5.002, 6.501], [9.83, 3.332, 0.608], [9.857, 9.066, 10.292], [6.574, 3.011, 9.983], [1.271, 0.598, 5.894], [2.08, 8.391, 9.302], [4.98, 10.696, 10.505], [9.166, 7.004, 8.597], [1.69, 9.377, 3.949], [10.025, 5.325, 3.65], [7.12, 4.685, 4.308], [2.439, 10.432, 1.386], [9.706, 10.716, 4.03], [10.745, 0.376, 0.841], [3.063, 7.864, 6.658], [10.209, 6.129, 0.34], [3.738, 10.593, 7.032], [1.09, 4.648, 1.974], [8.504, 9.993, 6.555], [1.833, 6.465, 3.913], [6.348, 1.02, 7.528], [6.093, 7.533, 6.765], [1.369, 3.127, 7.799], [5.156, 9.339, 1.971], [9.168, 7.458, 5.065], [7.141, 9.039, 9.124], [8.626, 2.381, 2.731], [3.809, 2.563, 8.737], [9.251, 2.313, 6.184], [7.557, 7.461, 0.458], [4.73, 7.893, 9.713], [0.452, 8.701, 7.122], [2.013, 0.209, 9.236], [4.397, 5.436, 5.243], [6.771, 5.862, 9.131], [8.002, 0.503, 10.482]]}}, "structure_relaxed_by_dft": {"cubic_cell_side_angstrom": 10.906, "positions_angstrom": {"Ga": [[6.157, 7.548, 8.547], [9.149, 7.361, 10.434], [9.224, 10.392, 0.469], [6.901, 6.337, 1.82], [5.606, 2.359, 8.552], [10.749, 4.472, 10.398], [2.498, 4.031, 9.026], [8.495, 5.783, 4.686], [0.713, 5.291, 4.717], [5.949, 8.709, 3.542], [4.548, 7.117, 5.918], [4.216, 4.155, 6.559], [8.324, 5.325, 8.302]], "In": [[3.716, 5.874, 3.257], [2.472, 1.438, 7.466], [2.977, 6.85, 10.432], [10.078, 0.413, 6.097], [7.692, 0.664, 3.365], [1.615, 1.194, 0.146], [3.109, 8.844, 2.551], [2.742, 3.767, 1.2], [9.3, 8.157, 6.93], [6.428, 9.334, 0.179], [10.49, 3.27, 2.661], [3.741, 9.77, 9.096], [1.615, 6.749, 7.673], [7.947, 10.866, 8.388], [0.431, 9.743, 8.997], [0.581, 10.604, 2.686], [2.477, 2.148, 4.213], [10.541, 3.712, 6.957], [9.001, 8.753, 3.456], [4.459, 0.522, 1.615], [7.394, 3.25, 5.93], [0.471, 6.639, 2.09], [6.068, 3.374, 3.001], [2.121, 9.528, 5.891], [5.738, 4.797, 10.614], [5.163, 0.573, 5.584], [7.963, 2.44, 0.569]], "O": [[3.895, 0.563, 3.805], [1.342, 5.638, 9.487], [1.179, 1.784, 2.608], [3.484, 1.995, 0.635], [8.014, 9.945, 1.849], [7.056, 4.503, 1.361], [3.293, 5.229, 7.744], [10.083, 0.344, 8.272], [3.924, 3.736, 3.005], [5.071, 6.196, 1.655], [10.571, 8.549, 2.172], [4.405, 7.89, 4.142], [2.497, 7.161, 1.491], [6.438, 1.968, 4.628], [6.287, 1.592, 1.86], [6.551, 10.139, 4.469], [0.304, 5.697, 6.467], [7.284, 7.403, 3.29], [0.801, 3.447, 4.77], [3.698, 4.848, 10.52], [9.619, 4.166, 8.874], [3.705, 2.457, 5.908], [1.379, 3.249, 10.448], [5.901, 3.756, 7.269], [8.545, 5.001, 6.476], [9.817, 3.321, 0.621], [9.836, 9.049, 10.267], [6.563, 3.006, 9.973], [1.277, 0.604, 5.86], [2.068, 8.375, 9.294], [4.978, 10.688, 10.466], [9.163, 6.972, 8.585], [1.687, 9.363, 3.934], [10.001, 5.325, 3.627], [7.097, 4.671, 4.282], [2.438, 10.4, 1.353], [9.701, 10.705, 4.019], [10.722, 0.391, 0.832], [3.063, 7.858, 6.662], [10.188, 6.119, 0.359], [3.741, 10.567, 7.016], [1.101, 4.646, 1.977], [8.49, 9.973, 6.535], [1.818, 6.474, 3.927], [6.338, 1.017, 7.5], [6.108, 7.503, 6.739], [1.368, 3.12, 7.776], [5.162, 9.311, 1.957], [9.185, 7.454, 5.054], [7.146, 9.022, 9.099], [8.62, 2.371, 2.745], [3.798, 2.567, 8.706], [9.223, 2.303, 6.173], [7.529, 7.453, 0.464], [4.72, 7.879, 9.703], [0.449, 8.696, 7.104], [2.017, 0.213, 9.206], [4.392, 5.417, 5.217], [6.751, 5.851, 9.126], [7.967, 0.498, 10.463]]}}, "run_times": ["melt and quench on the learned potential PET-MAD-S 1.6, 5 runs (100 atoms): 5,705 to 9,608 s each on 4 vCPUs (AMD EPYC, Intel Xeon).", "r²SCAN response to a field in our DFT code, 4 runs (100 atoms): 27 to 30 s each on one H100."]}